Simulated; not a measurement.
{"formula": "Zr2Nb", "space_group": "C2/m", "property": "electric field gradients and quadrupole couplings", "method": {"name": "r²SCAN", "program": "dft", "known_error": "In our tests on 74 crystals, 83 quadrupole couplings of various elements lay typically 10% from the measured ones, and within 25% four times in five, though small ones can be far off."}, "notes": ["The gradients are for atoms at rest. Vzz is the tensor's principal value of largest size. A coupling is the size of eQVzz/h, for the isotope's tabulated quadrupole moment Q (Stone, IAEA, INDC(NDS)-0833, 2021). A site's number counts its element's sites in the structure's order."], "caution": "Some of these results are doubtful; see the notes after them.", "values": {"sites": {"Zr1": {"Vzz_1e21_V_per_m2": 4.0, "asymmetry": 0.25, "isotope": "91Zr", "quadrupole_coupling_size_MHz": 17.0, "highest_NQR_line_MHz": 5.04}, "Zr2": {"Vzz_1e21_V_per_m2": -2.38, "asymmetry": 0.27, "isotope": "91Zr", "quadrupole_coupling_size_MHz": 10.1, "highest_NQR_line_MHz": 2.99}, "Nb": {"Vzz_1e21_V_per_m2": -2.19, "asymmetry": 0.22, "Vzz_axis": "at 62° to its shortest bond (to Nb)", "isotope": "93Nb", "quadrupole_coupling_size_MHz": 17.0, "highest_NQR_line_MHz": 2.82}}}, "structure": {"cell": {"a": 10.475, "b": 4.925, "c": 6.07, "beta": 124.97}, "sites": [["Zr", "4i", 0.0319, 0, 0.2812], ["Zr", "4i", 0.3297, 0, 0.9155], ["Nb", "4i", 0.3566, 0, 0.4327]], "relaxed_in": "r²SCAN", "starting_structure": "a calculated one from the Alexandria database"}, "ground_state": {"method": "r²SCAN", "program": "dft", "energy_above_hull_meV_per_atom": 75, "magnetic_order": "none"}, "notes_on_the_results": {"notes": ["By Löwdin's projections, Nb's d orbitals hold 4.53 electrons, and dxy + dx²−y² − (dxz + dyz)/2 − dz² is +0.03, with z along the axis of Vzz. These counts move charge from anions to cations, so they compare only between sites with like neighbours, and to about 0.03 electron. A positive imbalance makes Vzz more positive, but uneven p orbitals, which aren't counted, often outweigh it.", "At Zr1 and Zr2, a coarser mesh of k-points may change the gradient by up to a quarter, or by 0.04 × 10²¹ V/m² where it is small.", "The remaining notes are on the crystal's structure and ground state.", "Another structure of this formula, one from Alexandria in space group P4/nmm, lies 9 meV per atom below the crystal."]}, "run_times": {"this_property": ["r²SCAN single point with electric field gradients, 2 runs (6 atoms): 12 s (1,536 k-points) and 22 s (3,200 k-points) on 16 vCPUs (AMD EPYC).", "r²SCAN single point (6 atoms, 640 k-points): 26 s on 4 vCPUs (AMD EPYC).", "Together these used 11 vCPU-minutes."]}}